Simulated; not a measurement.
{"formula": "Y3Ir2PtIn2Sn", "space_group": "Amm2", "property": "optical response and colour of a metal", "method": {"name": "r²SCAN", "program": "dft", "known_error": "In our tests on 21 metals, its reflectance near 633 nm missed the measured one by 4 percentage points in the median, but by 19 to 28 in copper, TiN and AuAl₂, and in an earlier test by 38 in VN."}, "notes": ["The spectrum is that of independent particles, without local fields or spin–orbit coupling. The free electrons' damping isn't calculated, but taken as 0.1 eV. The transitions between bands are smeared by 0.1 eV, and their lifetimes, which would smooth peaks and dips, are left out.", "A reflectance is a flat surface's at normal incidence, and the colour is that of its mirror reflection in daylight. They and ε are means over polarisations. The film is free-standing and has that mean ε, and the sunlight is AM1.5G. The sphere is far smaller than the wavelength, and a value for a range is a mean over photon energy. The dip is the lowest clear local minimum from 390 to 750 nm, and its place is only rough.", "The lowest plasmon is taken as the first energy at which ε₁ rises through zero with an ε₂ under 2, or under 5 if that zero is sharp. The strongest peak of energy loss can lie far higher. Over 8 eV ε₁ often grazes zero, so the plasmon can be many eV wide, and another zero could have counted. Its energy hasn't been tested against measurement."], "values": {"unscreened_plasma_energy_of_free_electrons_eV": 3.57, "least_unscreened_plasma_energy_over_polarisations_eV": 2.74, "polarisation_of_plasmon_and_onset": "along a", "lowest_plasmon_eV": 14.27, "interband_onset_eV": null, "reflectance_percent": {"450 nm": 51, "550 nm": 47, "633 nm": 45, "650 nm": 47}, "permittivity_at_633_nm": {"ε1": 2.3, "ε2": 14}, "dip_in_reflectance": {"wavelength_nm": 620, "reflectance_percent": 45}, "interband_ε2": {"0.5 eV": 45, "0.75 eV": 28, "1 eV": 30, "1.25 eV": 22, "1.5 eV": 21, "2 eV": 14, "3 eV": 14, "5 eV": 7.8}, "colour_CIELAB": {"L*": 74, "a*": 0, "b*": -4, "C*": 4}, "sunlight_absorbed_by_an_opaque_piece_percent": 45, "daylight_through_a_10_nm_film_percent": 28, "width_of_hyperbolic_range_eV": 0.0, "absorption_of_a_small_sphere_in_water_um2_per_um3": {"400 to 700 nm": 15, "700 to 1350 nm": 6.3}, "mean_interband_ε2_from_800_to_2500_nm": 28}, "structure": {"cell": {"a": 3.906, "b": 13.077, "c": 7.511}, "sites": [["Y", "2a", 0, 0, 0], ["Y", "4d", 0, 0.2041, 0.3887], ["Ir", "4e", 0.5, 0.1647, 0.0969], ["Pt", "2a", 0, 0, 0.5908], ["In", "4e", 0.5, 0.1312, 0.7238], ["Sn", "2b", 0.5, 0, 0.3333]], "relaxed_in": "r²SCAN", "starting_structure": "a calculated one from the Open Quantum Materials Database"}, "ground_state": {"method": "r²SCAN", "program": "dft", "energy_above_hull_meV_per_atom": 20, "magnetic_order": "none"}, "notes_on_the_results": {"notes": ["The free electrons' plasma energy is 3.57 eV (4.7 along a, 2.7 along b and 2.9 along c). The plasmon is given for light polarised along a, where the crystal conducts best. That polarisation's ε₁ first rises through zero at 1.49 eV, but with an ε₂ of 18 that is too damped to count as a plasmon. The lowest zero that is sharp, or has little loss, is the plasmon at 14.27 eV.", "Up to 8 eV, the mean ε₂ of the transitions between bands has a local peak of 18 at 2.6 eV. For light polarised along a, the ε₂ of the transitions between bands is already over 1 at 0.3 eV, the lowest energy that is looked at, so no onset is given. A clear window, in which it stays under 1 just above the plasmon, is looked for only where the plasmon lies under 5 eV.", "At 633 nm, depending on the polarisation, it reflects 47% along a, 44% along b and 45% along c, a contrast of 3 points.", "The absorption of a small sphere of it in water has no strong, clear peak between 0.5 and 5 eV, but rises to 65 μm² per μm³ by 5 eV. The sphere's plasmon needs ε₁ near −3.5 and a small ε₂.", "From 2.66 eV to 3.21 eV, ε₁ is negative for one polarisation and positive for another, and that is the widest of several such stretches. But to count as hyperbolic it has to be larger in size than ε₂ in both, and no such range is 0.05 eV wide. Within that stretch it comes nearest at 2.76 eV, where ε is 0.16 + 16i along a, 2.5 + 17i along b and −2.5 + 18i along c."]}, "run_times": {"this_property": ["r²SCAN single point with independent-particle optics (9 atoms, 360 k-points, 180-point k-mesh for the optics, 150 bands, k·p interpolation between the k-points): 1.7 min on 4 vCPUs (AMD EPYC)."]}}